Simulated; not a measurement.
{"formula": "Sr2AuGa4Al3", "space_group": "P-4m2", "property": "Mössbauer parameters", "of": {"nucleus": "197Au"}, "method": {"name": "r²SCAN", "program": "dft", "known_error": "Those of linear gold(I) were 11 to 38% too small, and those of square-planar gold(III) up to 1.9 mm/s off, most of all where the measured one is near zero."}, "notes": ["Spin–orbit coupling is left out, which can move the gradients at and beside Au. In our tests it moved some heavy elements' by next to nothing, and Bi's in Bi₂Se₃ by over half.", "The line was fitted to shifts from −1.47 to +2.45 mm/s, so one outside that range may be further off."], "values": {"sites": {"Au": {"isomer_shift_mm_per_s": null, "quadrupole_splitting_mm_per_s": -0.87, "Vzz_1e21_V_per_m2": -8.18, "asymmetry": 0, "Vzz_axis": "along c"}}}, "structure": {"cell": {"a": 4.391, "c": 10.971}, "sites": [["Sr", "2g", 0, 0.5, 0.25], ["Au", "1a", 0, 0, 0], ["Ga", "1c", 0.5, 0.5, 0.5], ["Ga", "1d", 0, 0, 0.5], ["Ga", "2g", 0, 0.5, 0.8653], ["Al", "1b", 0.5, 0.5, 0], ["Al", "2g", 0, 0.5, 0.6314]], "relaxed_in": "r²SCAN", "starting_structure": "a calculated one from the Alexandria database"}, "ground_state": {"method": "r²SCAN", "program": "dft", "energy_above_hull_meV_per_atom": 67, "magnetic_order": "none"}, "notes_on_the_results": {"notes": ["The parameters are for atoms at rest. Velocities are for the γ ray of 77.3 keV. The splitting has the sign of eQVzz, for the ground level's tabulated quadrupole moment Q of +547 mb (Stone, IAEA, INDC(NDS)-0833, 2021).", "At Au the isomer shift comes out as +2.74 mm/s.", "By Löwdin's projections in the DFT code, Au's d orbitals hold 9.58 electrons, and dxy + dx²−y² − (dxz + dyz)/2 − dz² is +0.01, with z along the axis of Vzz. These counts move charge from anions to cations, so they compare only between sites with like neighbours, and to about 0.03 electron. A positive imbalance makes Vzz more positive, but uneven p orbitals, which aren't counted, often outweigh it.", "The isomer shift is against a source in Pt, from the density at the nucleus by a straight line that is fitted to the measured shifts of 12 sites. It misses those by nearly a fifth of their range, so the shift isn't given as a value."]}, "run_times": {"this_property": ["r²SCAN single point with electric field gradients (10 atoms, 1,960 k-points): 65 s on 4 vCPUs (Intel Xeon).", "r²SCAN single point with electric field gradients on a coarser k-mesh as a check (10 atoms, 800 k-points): 26 s on 4 vCPUs (Intel Xeon).", "r²SCAN single point (10 atoms, 384 k-points): 37 s on 4 vCPUs (AMD EPYC).", "Together these used 8.5 vCPU-minutes."]}}